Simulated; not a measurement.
{"film": "amorphous In–Ga–Zn oxide (In:Ga:Zn = 4:2:3)", "defect": "none", "method": "Plane-wave PAW DFT in VASP 6.6.1, with the potentials In_d, Ga_d_GW, Zn, O and H, at 450 eV, in a periodic amorphous cell of about 72 metal atoms, made self-consistent at the one k-point (¼, ¼, ¼). Each run begins with a rough one in PBEsol, which in a charged cell gives a BRMIX warning, as it starts from neutral atoms. Every run is a single point at a structure that r²SCAN relaxed in our DFT code, in a cell that a learned potential had quenched. The O K edge is the absorption of X-rays by one O's 1s electron, in the dipole approximation, as the mean of three polarisations. The cell is made self-consistent, without spin, with a whole 1s electron or half of one taken from that O and from the cell, in the meta-GGA r²SCAN or LAK. With that density held, the empty levels are found at four special k-points. A line's energy is its level, plus the cost in total energy of the whole hole in the same functional, plus one constant for each method, which puts crystalline ZnO's highest peak at 537.6 eV, the median of seven published spectra, which span 1.1 eV. Lines are Gaussians, 1 eV wide at half height, and there are no vibrations or excitations of a second electron. Everything is for 528 to 548 eV. The edge is where the cross-section first reaches 0.25 Mb, the mean energy is weighted by it, and a peak is a maximum that stands out by 3% of the highest. An initial-state shift is the depth of r²SCAN's 1s level with no hole, less the mean in the perfect cell. The O were drawn at random. In, Ga and Zn count as bonded to O within 2.65, 2.35 and 2.5 Å, and to H within 2.45, 2.2 and 2.25, and H to O within 1.3.", "film's_making": "The film is modelled by 6 cubic, periodic and stoichiometric cells of 168 atoms, with no surface and no hydrogen of their own. A learned potential cooled each from a melt, at 10 K/ps from 1,900 to 700 K, at no pressure. 2 more of this film's cells were dropped for beginning to crystallise. r²SCAN relaxed the cells to zero pressure, though a cube keeps a shear stress of about 1 GPa, and aged them: it put a vacancy (neutral, and +2) or a proton at each O, or a hydride beside each metal atom, relaxed, undid that and relaxed again, and kept any form that was over 0.04 eV lower with no O–O or metal–metal bond. A wider search can still find lower ones. A sputtered or ALD film isn't made so, and its structure may differ.", "known_errors": "At three sites in r²SCAN with a whole hole, a 3×3×3 mesh in place of the four k-points changed the cross-section by 1% on average, and moved the edge and peaks by at most 0.1 eV, though a faint peak can come or go. No larger cell was tried, and no second code has repeated a spectrum.", "lab_check": "Six measured peaks of crystalline β-Ga₂O₃, In₂O₃ and Mg(OH)₂ were compared with our nearest ones. On the scale that we had fixed beforehand, from the highest peaks of ZnO and MgO, r²SCAN's with a whole hole were 1.0 eV off on average, or 30% of the peaks' spacing, which misses our bar of 15%. That matched different peaks of MgO, so after seeing the spectra we set the scale here on ZnO alone. On it the miss is 0.5 eV (15%) with a whole hole in either functional, which is no fresh test. Half a hole does as well on the oxides, but gives no separate first peak in the hydroxide. The heights weren't checked, and we found no measured spectrum of a film like these or of a defect.", "summary_of": "O K edges", "density_g/cm³": 6.04, "cells": 6, "the edge of an O drawn at random, in eV": {"values": 48, "mean": {"r²SCAN, whole hole": 531.9, "r²SCAN, half a hole": 531.82, "LAK, whole hole": 531.85}, "standard_deviation": {"r²SCAN, whole hole": 0.48, "r²SCAN, half a hole": 0.56, "LAK, whole hole": 0.49}, "least": {"r²SCAN, whole hole": 531.11, "r²SCAN, half a hole": 530.92, "LAK, whole hole": 531.07}, "most": {"r²SCAN, whole hole": 532.92, "r²SCAN, half a hole": 533.0, "LAK, whole hole": 532.85}, "mean_by_the_atom's_neighbours,_or_for_a_hydroxyl's_H_by_its_O's": {"In2Ga (4 values)": {"r²SCAN, whole hole": 531.79, "r²SCAN, half a hole": 531.69, "LAK, whole hole": 531.76}, "In2GaZn (3 values)": {"r²SCAN, whole hole": 531.99, "r²SCAN, half a hole": 531.9, "LAK, whole hole": 531.96}, "In2Zn (4 values)": {"r²SCAN, whole hole": 531.41, "r²SCAN, half a hole": 531.3, "LAK, whole hole": 531.33}, "In2Zn2 (3 values)": {"r²SCAN, whole hole": 531.66, "r²SCAN, half a hole": 531.5, "LAK, whole hole": 531.59}, "In3Zn (5 values)": {"r²SCAN, whole hole": 531.59, "r²SCAN, half a hole": 531.41, "LAK, whole hole": 531.54}, "InGa2 (7 values)": {"r²SCAN, whole hole": 532.39, "r²SCAN, half a hole": 532.4, "LAK, whole hole": 532.36}, "InGaZn (9 values)": {"r²SCAN, whole hole": 531.79, "r²SCAN, half a hole": 531.74, "LAK, whole hole": 531.73}}}, "the mean energy of an O drawn at random, in eV": {"values": 48, "mean": {"r²SCAN, whole hole": 538.53, "r²SCAN, half a hole": 538.78, "LAK, whole hole": 538.5}, "standard_deviation": {"r²SCAN, whole hole": 0.23, "r²SCAN, half a hole": 0.3, "LAK, whole hole": 0.23}, "least": {"r²SCAN, whole hole": 538.07, "r²SCAN, half a hole": 538.33, "LAK, whole hole": 538.03}, "most": {"r²SCAN, whole hole": 538.98, "r²SCAN, half a hole": 539.45, "LAK, whole hole": 538.98}, "mean_by_the_atom's_neighbours,_or_for_a_hydroxyl's_H_by_its_O's": {"In2Ga (4 values)": {"r²SCAN, whole hole": 538.43, "r²SCAN, half a hole": 538.7, "LAK, whole hole": 538.41}, "In2GaZn (3 values)": {"r²SCAN, whole hole": 538.58, "r²SCAN, half a hole": 538.82, "LAK, whole hole": 538.58}, "In2Zn (4 values)": {"r²SCAN, whole hole": 538.48, "r²SCAN, half a hole": 538.62, "LAK, whole hole": 538.42}, "In2Zn2 (3 values)": {"r²SCAN, whole hole": 538.56, "r²SCAN, half a hole": 538.75, "LAK, whole hole": 538.52}, "In3Zn (5 values)": {"r²SCAN, whole hole": 538.41, "r²SCAN, half a hole": 538.54, "LAK, whole hole": 538.38}, "InGa2 (7 values)": {"r²SCAN, whole hole": 538.62, "r²SCAN, half a hole": 539.0, "LAK, whole hole": 538.6}, "InGaZn (9 values)": {"r²SCAN, whole hole": 538.51, "r²SCAN, half a hole": 538.78, "LAK, whole hole": 538.47}}}, "film's_spectrum,_as_the_mean_of_48_O": {"cross-section_in_Mb_at_every_0.5_eV_from_528_eV": {"r²SCAN, whole hole": "0.00 0.00 0.00 0.00 0.01 0.02 0.07 0.16 0.31 0.51 0.70 0.82 0.88 0.88 0.85 0.81 0.78 0.75 0.72 0.72 0.72 0.71 0.67 0.62 0.58 0.55 0.52 0.48 0.45 0.42 0.40 0.38 0.37 0.35 0.34 0.33 0.33 0.33 0.33 0.33 0.34", "r²SCAN, half a hole": "0.00 0.00 0.00 0.00 0.02 0.05 0.11 0.20 0.33 0.49 0.65 0.77 0.84 0.88 0.90 0.89 0.88 0.86 0.85 0.86 0.88 0.88 0.85 0.80 0.76 0.72 0.68 0.63 0.58 0.53 0.51 0.48 0.44 0.42 0.40 0.39 0.39 0.38 0.38 0.38 0.38", "LAK, whole hole": "0.00 0.00 0.00 0.00 0.01 0.03 0.08 0.18 0.33 0.52 0.70 0.82 0.87 0.86 0.82 0.79 0.75 0.72 0.69 0.69 0.69 0.67 0.64 0.59 0.56 0.53 0.50 0.47 0.44 0.42 0.39 0.38 0.36 0.34 0.33 0.33 0.32 0.33 0.33 0.33 0.33"}, "peaks_in_eV_(and_Mb)": {"r²SCAN, whole hole": "534.3 (0.89)", "r²SCAN, half a hole": "535.0 (0.90), 538.2 (0.88)", "LAK, whole hole": "534.2 (0.87)"}, "edge_eV": {"r²SCAN, whole hole": 531.81, "r²SCAN, half a hole": 531.7, "LAK, whole hole": 531.76}, "mean_energy_eV": {"r²SCAN, whole hole": 538.53, "r²SCAN, half a hole": 538.78, "LAK, whole hole": 538.5}}}